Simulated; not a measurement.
{"formula": "MgRu5Si4", "space_group": "P4/mmm", "property": "plasma frequency and Fermi velocity", "method": {"name": "r²SCAN", "program": "The DFT code and BoltzTraP2 26.3.1", "known_error": "In our tests on 28 metals, its plasma frequencies missed the measured ones by 13% in the median and were mostly too high, most of all in the magnets Fe and FeSn, at 1.7 and 2.6 times the measured."}, "notes": ["BoltzTraP2 interpolated the bands from 1020 irreducible k-points. The sums over the Fermi surface are at 300 K, without spin–orbit coupling. The plasma frequency is Drude's, unscreened. All electrons are taken to have one mean free path λ, which isn't calculated. Correlations that make electrons heavier are left out."], "values": {"plasma_frequency_eV": 5.34, "rms_fermi_velocity_1e5_m_per_s": 6.49, "resistivity_times_mean_free_path_1e-16_ohm_m2": 13.1, "lowest_plasma_frequency_eV": 3.11, "highest_plasma_frequency_eV": 6.16, "resistivity_times_mean_free_path_along_best_axis_1e-16_ohm_m2": 10.1, "resistivity_times_mean_free_path_along_worst_axis_1e-16_ohm_m2": 32.2}, "structure": {"cell": {"a": 2.929, "c": 14.978}, "sites": [["Mg", "1a", 0, 0, 0], ["Ru", "1d", 0.5, 0.5, 0.5], ["Ru", "2h", 0.5, 0.5, 0.119], ["Ru", "2h", 0.5, 0.5, 0.3085], ["Si", "2g", 0, 0, 0.2021], ["Si", "2g", 0, 0, 0.4012]], "relaxed_in": "r²SCAN", "starting_structure": "a calculated one from the Alexandria database"}, "ground_state": {"method": "r²SCAN", "program": "dft", "energy_above_hull_meV_per_atom": 37, "magnetic_order": "none"}, "notes_on_the_results": {"notes": ["The plasma frequency is 6.16 eV in the ab plane and 3.11 along c, with a root mean square of 5.34. On their own k-mesh, these sums have 0.33 states per eV and atom at the Fermi level.", "The resistivity times λ is 10.1 × 10⁻¹⁶ Ω m² in the ab plane and 32.2 along c, with a harmonic mean of 13.1."]}, "run_times": {"this_property": ["r²SCAN single point with band energies (10 atoms, 507 k-points, bands at 77 k-points): 14 s on 4 vCPUs (AMD EPYC).", "r²SCAN single point with band energies, 6 runs (10 atoms, 507 k-points): from 8 s (bands at 162 k-points) to 17 s (bands at 1,020 k-points) on 16 vCPUs (AMD EPYC), summing to 69 s.", "BoltzTraP2, band interpolation and Boltzmann transport, 4 runs (10 atoms, 9 bands): from 11 s (77 irreducible k-points) to 18 s (390 irreducible k-points) on 4 vCPUs (AMD EPYC), summing to 61 s.", "Together these used 23 vCPU-minutes."]}}